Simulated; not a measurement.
{"material": "amorphous SiO₂/largely crystalline HfO₂ with an oxide layer of 75% Ho and 25% U", "family": "dipole layers between amorphous silica and largely crystalline hafnia", "design": {"dopant": "U", "codopant": "Ho", "share": 75}, "added_cations_1e14_per_cm2": {"Ho": 5.44, "U": 1.81}, "method": "Learned potentials made this structure. NEP89 quenched the two films, and PET-MAD relaxed them, and then, with every mass set to 25 u, melted the middle of the stack at 5000 K, held it at 3200 K for 4.5 ps, cooled it to 1400 K in 9 ps and then to 100 K, and relaxed it. r²SCAN in our DFT code at 500 eV (PAW, Γ point, dipole correction) then relaxed it for up to 12 steps, towards 0.12 eV/Å. Atoms tagged 0 stayed where the potentials put them, and those tagged 2 moved as one body. The undoped stacks' and crystalline oxides' values were calculated beforehand in our DFT code, with the same PAW files. A threshold shift is the vacuum step of a blank, which is the same stack with a layer of HfO₂, less this stack's. The learned potential is poor for open 4f shells, so it melted Y in place of Ho, and only the DFT relaxation tells the two apart. There Ho is trivalent, with its 4f electrons held in the core, so their levels are left out of the gap.", "check_against_measurements": "This method missed its check: for six elements, differences between mean shifts were 0.32 V off, where 0.25 was allowed and predicting no change gives 0.44. That supports a large change's direction, and not its size. The other quantities are unchecked. No measured shift was compared for Ho. No measured shift was compared for U.", "limits": "There is no silicon channel, gate metal or fixed charge, and the layer was put at the interface by hand. The potentials have no explicit long-range electrostatics. PET-MAD's energies favour large dipoles more than r²SCAN's do, so it probably exaggerates differences between layers. The slab's free faces can set its gap. The melt's height is fixed by an assumed volume for each oxide, which the added thickness mostly repeats.", "note": "This is one small glass. Its step scatters from glass to glass by 0.6 to 1.2 V, depending on the layer, so only the mean of many is a prediction. A state's shares are as our DFT code divides it among the atoms, and another division would give other shares.", "caution": "Some of these results are doubtful; see the notes after them.", "zero_of_the_shifts": "The blank only adds HfO₂ to HfO₂, which should shift nothing, yet its vacuum step lies 0.26 ± 0.05 V from that of the stack with no layer, for an unknown cause. So the zero of these shifts is unsure by about that much, and those from the blank were mostly more negative than the measured ones. This layer's mean shift is negative from the blank and positive from the stack with no layer, so the calculation doesn't show which way it moves a threshold.", "threshold_shift_of_all_cells_V": {"mean": -0.225, "standard_error": 0.073, "cells": 126, "mean_from_the_stack_with_no_layer": 0.042}, "r2SCAN": {"vacuum_step_hafnia_less_silica_eV": -1.519, "slab_gap_eV": 1.348, "highest_filled_state_shares": {"O": 0.94, "Si": 0.0, "Hf": 0.05, "U": 0.0, "Ho": 0.0}, "lowest_empty_state_shares": {"O": 0.14, "Si": 0.0, "Hf": 0.01, "U": 0.85, "Ho": 0.0}, "threshold_shift_V": -0.183, "largest_force_left_eV_per_angstrom": 0.414, "dopants": {"Ho": {"effective_coordination_number": 5.1, "oxygen_bond_angstrom": 2.243, "share_of_its_oxygens_on_Si": 0.42, "share_of_its_oxygens_on_Hf": 0.65}, "U": {"effective_coordination_number": 5.05, "oxygen_bond_angstrom": 2.075, "share_of_its_oxygens_on_Si": 0.25, "share_of_its_oxygens_on_Hf": 0.75}}, "Si_O_Si_bridges": 36, "oxygens_on_one_Si": 23, "O_O_bonds": 0}, "structure_from_the_learned_potentials": {"cell_angstrom": [10.5, 10.5, 30.0], "elements": "O O O O O Si Si Si Si O Si Si O O O O O O O O Si Si O O Si Si O O O O Si O O Si Si O O Si O O Si Si Si Si O Si O O O O O O Si Si O O O Si O O O O O Si O O O O O Si O O Hf O Hf Hf Hf Hf O O O O O O O O O O O Hf O O O O O O O O O O O O O O Hf Hf Hf O O O O O Hf Hf Hf O O O O O Hf Hf Hf Hf Hf Hf O Hf O Hf Hf O O O O O Hf Hf O O Hf O O O O U O Ho O O O O U O O O O O Ho O O Ho Ho Ho Ho O O", "tags": "01101001111001001110010101100011110000111111101110000111000000000011100122111121112121122122212112121221121221212121121212212222112211112122211211111111111111111111111", "positions_angstrom": [[1.5, 6.109, 8.827], [4.494, 5.727, 16.63], [1.209, 1.131, 15.062], [9.453, 1.032, 5.5], [7.319, 9.794, 12.36], [4.208, 8.184, 6.506], [9.647, 2.476, 6.295], [2.987, 5.096, 16.748], [9.043, 7.326, 14.323], [4.841, 0.012, 11.465], [7.801, 5.135, 9.619], [3.072, 6.487, 8.694], [7.533, 4.379, 8.197], [2.422, 4.048, 15.511], [8.498, 3.562, 5.882], [2.8, 2.696, 7.82], [2.756, 1.542, 10.32], [1.076, 5.772, 14.003], [6.757, 6.393, 9.809], [9.347, 2.106, 7.858], [7.524, 4.675, 6.61], [0.968, 4.347, 14.75], [7.769, 8.031, 7.939], [4.671, 6.826, 13.961], [6.704, 9.218, 7.969], [0.009, 6.789, 9.229], [5.253, 9.574, 13.859], [3.265, 4.152, 5.735], [8.193, 6.123, 6.226], [9.105, 8.671, 5.699], [4.437, 6.448, 12.452], [5.177, 2.598, 10.97], [9.163, 0.509, 9.974], [7.732, 0.542, 18.058], [9.963, 10.041, 6.012], [0.976, 9.902, 5.492], [5.645, 8.907, 6.784], [2.952, 1.328, 8.684], [10.265, 4.228, 15.881], [6.154, 0.946, 18.211], [5.734, 9.469, 12.318], [5.587, 7.442, 10.052], [0.025, 1.597, 13.969], [6.077, 3.729, 11.76], [8.767, 5.902, 13.715], [2.338, 2.895, 6.263], [6.604, 3.168, 13.155], [4.106, 6.814, 9.935], [9.344, 5.669, 9.654], [3.351, 7.867, 7.859], [0.69, 3.065, 6.131], [9.98, 10.101, 7.634], [4.397, 5.188, 6.373], [4.406, 1.254, 10.532], [5.913, 8.865, 9.383], [7.702, 8.261, 14.796], [5.934, 4.643, 6.17], [2.359, 10.478, 6.108], [3.961, 5.355, 7.942], [3.424, 9.337, 5.686], [2.252, 0.192, 7.74], [2.692, 1.472, 5.513], [4.458, 0.77, 8.948], [8.807, 7.499, 6.832], [10.143, 7.243, 7.696], [4.354, 6.725, 5.759], [0.111, 7.881, 10.417], [0.502, 3.187, 13.684], [7.364, 4.129, 10.81], [9.003, 0.622, 8.416], [7.481, 0.161, 7.986], [8.94, 1.718, 14.427], [3.976, 4.889, 24.079], [5.126, 3.138, 24.504], [6.506, 5.098, 17.246], [5.183, 4.686, 20.384], [0.146, 8.6, 20.035], [4.521, 9.942, 17.586], [10.376, 3.147, 24.508], [1.714, 9.708, 20.818], [1.938, 8.159, 18.806], [6.48, 3.106, 20.875], [2.684, 3.145, 24.454], [2.804, 4.056, 17.982], [5.447, 4.889, 22.69], [1.139, 2.959, 20.931], [9.203, 3.537, 20.231], [5.446, 8.39, 22.687], [10.373, 10.146, 24.502], [1.407, 7.493, 13.127], [7.931, 10.145, 24.453], [7.973, 8.394, 22.496], [5.447, 1.392, 22.685], [1.906, 6.277, 16.788], [2.681, 10.142, 24.45], [6.659, 6.277, 20.807], [3.916, 3.19, 20.535], [2.725, 1.397, 22.495], [5.154, 5.103, 11.933], [2.724, 8.396, 22.49], [6.692, 5.541, 15.329], [5.123, 10.141, 24.5], [5.121, 6.639, 24.502], [8.609, 1.671, 18.764], [8.292, 8.497, 16.944], [1.312, 10.147, 22.977], [5.229, 1.61, 20.096], [7.974, 4.893, 22.498], [10.372, 6.643, 24.504], [10.088, 8.57, 18.009], [7.93, 6.648, 24.453], [3.911, 8.468, 16.178], [6.565, 3.141, 22.978], [10.128, 1.724, 20.355], [1.315, 3.148, 22.979], [7.809, 9.527, 18.685], [4.021, 0.849, 15.713], [7.976, 1.396, 22.497], [9.091, 7.298, 20.328], [7.933, 3.145, 24.454], [1.256, 8.116, 16.916], [3.974, 8.39, 24.076], [9.224, 8.394, 24.081], [8.563, 5.429, 20.525], [6.561, 6.641, 22.978], [9.227, 4.893, 24.082], [2.68, 6.646, 24.446], [3.979, 1.391, 24.078], [6.18, 9.419, 16.393], [5.581, 7.468, 15.579], [6.562, 10.142, 22.978], [0.196, 8.396, 22.691], [6.158, 10.41, 20.878], [0.509, 2.216, 18.436], [3.755, 1.042, 18.687], [0.187, 4.994, 18.736], [9.228, 1.396, 24.082], [3.085, 8.117, 20.392], [0.197, 1.4, 22.691], [2.725, 4.891, 22.493], [1.31, 6.645, 22.974], [9.724, 10.288, 20.5], [0.066, 0.554, 12.754], [0.196, 4.895, 22.689], [8.363, 0.119, 16.575], [9.514, 3.72, 17.911], [7.817, 3.499, 16.721], [8.12, 4.024, 14.473], [2.237, 10.06, 16.899], [8.092, 5.23, 18.578], [2.894, 6.644, 12.116], [6.816, 7.162, 17.402], [2.89, 10.082, 14.723], [5.541, 4.051, 18.585], [2.542, 9.369, 12.949], [1.342, 6.838, 20.877], [9.763, 7.47, 15.82], [1.576, 8.406, 14.907], [6.875, 8.47, 20.229], [5.44, 7.84, 11.715], [4.7, 8.797, 19.235], [9.534, 9.675, 11.505], [2.058, 4.707, 20.048], [7.241, 0.099, 14.635], [2.325, 1.924, 17.228], [3.852, 6.196, 20.215], [9.936, 8.137, 13.199]]}, "structure_after_r2SCAN": {"cell_angstrom": [10.5, 10.5, 30.0], "elements": "O O O O O Si Si Si Si O Si Si O O O O O O O O Si Si O O Si Si O O O O Si O O Si Si O O Si O O Si Si Si Si O Si O O O O O O Si Si O O O Si O O O O O Si O O O O O Si O O Hf O Hf Hf Hf Hf O O O O O O O O O O O Hf O O O O O O O O O O O O O O Hf Hf Hf O O O O O Hf Hf Hf O O O O O Hf Hf Hf Hf Hf Hf O Hf O Hf Hf O O O O O Hf Hf O O Hf O O O O U O Ho O O O O U O O O O O Ho O O Ho Ho Ho Ho O O", "tags": "01101001111001001110010101100011110000111111101110000111000000000011100122111121112121122122212112121221121221212121121212212222112211112122211211111111111111111111111", "positions_angstrom": [[1.5, 6.109, 8.827], [4.401, 4.872, 16.78], [1.232, 0.485, 14.966], [9.453, 1.032, 5.5], [7.276, 9.536, 12.446], [4.208, 8.184, 6.506], [9.647, 2.476, 6.295], [2.89, 4.23, 16.899], [9.093, 6.793, 14.364], [4.83, -0.062, 11.467], [7.806, 5.102, 9.624], [3.072, 6.487, 8.694], [7.533, 4.379, 8.197], [2.39, 3.37, 15.554], [8.498, 3.562, 5.882], [2.8, 2.696, 7.82], [2.758, 1.519, 10.326], [1.04, 5.094, 14.056], [6.759, 6.36, 9.872], [9.347, 2.106, 7.858], [7.524, 4.675, 6.61], [0.922, 3.696, 14.872], [7.769, 8.031, 7.939], [4.892, 6.693, 14.064], [6.704, 9.218, 7.969], [-0.0, 6.741, 9.203], [5.174, 9.56, 13.919], [3.265, 4.152, 5.735], [8.193, 6.123, 6.226], [9.105, 8.671, 5.699], [4.6, 6.302, 12.551], [5.198, 2.536, 10.959], [9.148, 0.366, 9.972], [7.632, -0.315, 18.307], [9.963, 10.041, 6.012], [0.976, 9.902, 5.492], [5.645, 8.907, 6.784], [2.952, 1.328, 8.684], [10.256, 3.554, 16.054], [6.057, 0.064, 18.54], [5.663, 9.407, 12.388], [5.567, 7.403, 10.082], [-0.012, 0.982, 13.976], [6.189, 3.588, 11.742], [8.726, 5.349, 13.853], [2.338, 2.895, 6.263], [6.744, 2.9, 13.059], [4.077, 6.792, 9.96], [9.349, 5.62, 9.63], [3.351, 7.867, 7.859], [0.69, 3.065, 6.131], [9.98, 10.101, 7.634], [4.397, 5.188, 6.373], [4.399, 1.202, 10.542], [5.919, 8.815, 9.395], [7.831, 7.758, 14.865], [5.934, 4.643, 6.17], [2.359, 10.478, 6.108], [3.961, 5.355, 7.942], [3.424, 9.337, 5.686], [2.252, 0.192, 7.74], [2.692, 1.472, 5.513], [4.458, 0.77, 8.948], [8.807, 7.499, 6.832], [10.143, 7.243, 7.696], [4.354, 6.725, 5.759], [0.062, 7.812, 10.389], [0.35, 2.602, 13.795], [7.426, 4.034, 10.77], [9.003, 0.622, 8.416], [7.481, 0.161, 7.986], [8.934, 0.977, 14.54], [3.953, 3.88, 24.245], [5.103, 2.128, 24.67], [6.531, 4.207, 17.376], [5.125, 3.722, 20.537], [0.094, 7.667, 20.179], [4.62, 8.985, 17.905], [10.353, 2.138, 24.674], [1.648, 8.727, 21.043], [1.911, 7.387, 18.954], [6.374, 2.077, 21.038], [2.661, 2.136, 24.621], [2.715, 3.134, 18.099], [5.424, 3.88, 22.856], [1.12, 1.956, 21.09], [9.189, 2.609, 20.471], [5.423, 7.381, 22.853], [10.35, 9.137, 24.669], [1.399, 6.84, 13.258], [7.908, 9.136, 24.619], [7.95, 7.385, 22.662], [5.424, 0.383, 22.851], [1.828, 5.417, 17.035], [2.659, 9.133, 24.616], [6.63, 5.275, 20.964], [3.831, 2.234, 20.627], [2.703, 0.388, 22.661], [5.345, 4.989, 12.026], [2.701, 7.387, 22.657], [6.584, 4.759, 15.462], [5.1, 9.132, 24.666], [5.098, 5.63, 24.668], [8.509, 0.824, 18.997], [8.262, 7.71, 17.045], [1.289, 9.138, 23.143], [5.113, 0.565, 20.502], [7.952, 3.884, 22.664], [10.349, 5.634, 24.67], [10.01, 7.641, 18.179], [7.907, 5.638, 24.619], [3.768, 7.646, 16.62], [6.542, 2.132, 23.144], [10.04, 0.783, 20.586], [1.292, 2.138, 23.145], [7.706, 8.637, 18.835], [3.897, 0.004, 16.324], [7.953, 0.387, 22.663], [9.064, 6.333, 20.474], [7.91, 2.136, 24.621], [1.21, 7.284, 17.051], [3.951, 7.381, 24.242], [9.202, 7.385, 24.247], [8.541, 4.47, 20.698], [6.538, 5.632, 23.145], [9.205, 3.884, 24.248], [2.657, 5.637, 24.612], [3.956, 0.382, 24.245], [6.131, 8.456, 16.568], [5.407, 6.563, 15.913], [6.54, 9.133, 23.144], [0.173, 7.387, 22.857], [6.16, 9.369, 21.085], [0.402, 1.286, 18.623], [3.64, -0.137, 19.134], [0.134, 4.018, 18.926], [9.205, 0.387, 24.248], [3.035, 7.13, 20.549], [0.175, 0.391, 22.858], [2.702, 3.882, 22.659], [1.287, 5.636, 23.141], [9.642, 9.334, 20.615], [0.046, 0.11, 12.655], [0.173, 3.886, 22.855], [8.219, -0.626, 16.799], [9.497, 2.776, 18.017], [7.83, 2.669, 16.769], [8.146, 3.44, 14.531], [1.767, 9.323, 16.872], [8.1, 4.237, 18.731], [3.032, 6.326, 12.287], [6.903, 6.254, 17.547], [2.794, 9.445, 14.991], [5.484, 3.284, 18.706], [2.411, 8.96, 13.224], [1.313, 5.851, 21.005], [9.83, 6.848, 15.866], [1.793, 7.515, 15.05], [6.905, 7.471, 20.4], [5.39, 7.756, 11.771], [4.756, 7.724, 19.483], [9.41, 9.405, 11.433], [2.005, 3.746, 20.235], [7.295, -0.587, 14.766], [2.393, 0.94, 17.776], [3.772, 5.197, 20.377], [9.988, 7.582, 13.237]]}, "notes_on_the_results": {"known_limit": "Where our DFT code holds a lanthanide's 4f shell in the core, it uses pslibrary's PAW files with an added f projector. That projector was set by agreement with VASP, so a repeat in VASP isn't wholly independent. "}, "run_times": ["melt and quench of 2 cells with the learned potential PET-MAD, 64 runs (167 atoms): 2,405 to 5,706 s each on 4 vCPUs (AMD EPYC, Intel Xeon).", "r²SCAN relaxation in our DFT code, 128 runs (167 atoms): 357 to 2,439 s each on 16 vCPUs (AMD EPYC, Intel Xeon).", "HSE06 single point in our DFT code, 4 runs (167 atoms): 671 to 1,507 s each on 16 vCPUs (AMD EPYC, Intel Xeon)."]}